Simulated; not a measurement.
{"material": "amorphous SiO₂/largely crystalline HfO₂ with an oxide layer of 50% B and 50% Y", "family": "dipole layers between amorphous silica and largely crystalline hafnia", "design": {"dopant": "B", "codopant": "Y", "share": 50}, "added_cations_1e14_per_cm2": {"B": 3.63, "Y": 3.63}, "method": "Learned potentials made this structure. NEP89 quenched the two films, and PET-MAD relaxed them, and then, with every mass set to 25 u, melted the middle of the stack at 5000 K, held it at 3200 K for 4.5 ps, cooled it to 1400 K in 9 ps and then to 100 K, and relaxed it. r²SCAN at 500 eV (PAW, Γ point, dipole correction) then relaxed it for up to 12 steps, towards 0.12 eV/Å. Atoms tagged 0 stayed where the potentials put them, and those tagged 2 moved as one body. The undoped stacks' and crystalline oxides' values were calculated beforehand in the DFT code, with the same PAW files. A threshold shift is the vacuum step of a blank, which is the same stack with a layer of HfO₂, less this stack's.", "check_against_measurements": "This method missed its check: for six elements, differences between mean shifts were 0.32 V off, where 0.25 was allowed and predicting no change gives 0.44. That supports a large change's direction, and not its size. The other quantities are unchecked. No measured shift was compared for B. Measured with Y alone, in other stacks: −0.14 V for 0.1 nm of its oxide, and −0.22 V for 0.7 nm (Zheng et al., IEEE Transactions on Electron Devices, 2022).", "limits": "There is no silicon channel, gate metal or fixed charge, and the layer was put at the interface by hand. The potentials have no explicit long-range electrostatics. PET-MAD's energies favour large dipoles more than r²SCAN's do, so it probably exaggerates differences between layers. The slab's free faces can set its gap. The melt's height is fixed by an assumed volume for each oxide, which the added thickness mostly repeats.", "note": "This is one small glass. Its step scatters from glass to glass by 0.6 to 1.2 V, depending on the layer, so only the mean of many is a prediction. A state's shares are as the DFT code divides it among the atoms, and another division would give other shares.", "zero_of_the_shifts": "The blank only adds HfO₂ to HfO₂, which should shift nothing, yet its vacuum step lies 0.26 ± 0.05 V from that of the stack with no layer, for an unknown cause. So the zero of these shifts is unsure by about that much, and those from the blank were mostly more negative than the measured ones. This layer's mean shift is negative from the blank and positive from the stack with no layer, so the calculation doesn't show which way it moves a threshold.", "threshold_shift_of_all_cells_V": {"mean": -0.194, "standard_error": 0.08, "cells": 128, "mean_from_the_stack_with_no_layer": 0.071}, "r2SCAN": {"vacuum_step_hafnia_less_silica_eV": 1.506, "slab_gap_eV": 2.728, "highest_filled_state_shares": {"O": 0.96, "Si": 0.0, "Hf": 0.04, "Y": 0.0, "B": 0.0}, "lowest_empty_state_shares": {"O": 0.68, "Si": 0.3, "Hf": 0.0, "Y": 0.0, "B": 0.01}, "threshold_shift_V": -2.736, "largest_force_left_eV_per_angstrom": 0.451, "dopants": {"B": {"effective_coordination_number": 2.97, "oxygen_bond_angstrom": 1.378, "share_of_its_oxygens_on_Si": 0.18, "share_of_its_oxygens_on_Hf": 0.64}, "Y": {"effective_coordination_number": 5.18, "oxygen_bond_angstrom": 2.267, "share_of_its_oxygens_on_Si": 0.17, "share_of_its_oxygens_on_Hf": 0.83}}, "Si_O_Si_bridges": 44, "oxygens_on_one_Si": 7, "O_O_bonds": 0}, "structure_from_the_learned_potentials": {"cell_angstrom": [10.5, 10.5, 29.0], "elements": "O Si O O Si Si O O O O O Si O Si O Si O O Si O O O O Si Si O Si O Si O Si O O O Si Si O O Si O O O Si O Si O Si Si Si O O O Si Si O O O Si O O O O O O O Si O O O O O O O O O Hf Hf O O O O O O O O Hf O O O O O O O Hf O O O O O O Hf Hf O O O O Hf O Hf Hf O O O Hf Hf O O O O Hf O O O Hf O Hf O O O Hf Hf Hf O Hf O Hf O Hf Hf Hf Hf O O Hf O O Y Y Y B O O O B O O B Y O O O B O O", "tags": "10000011001001100010110110111100101010111001000100110000111000100000101021221112222212211222121221111221111112211112122111212222222222111122111111111111111111111111", "positions_angstrom": [[8.545, 9.391, 9.639], [5.124, 1.172, 6.241], [5.323, 3.706, 8.579], [8.865, 1.651, 5.944], [7.66, 2.62, 6.463], [10.136, 1.412, 6.914], [7.982, 1.98, 12.644], [3.317, 0.42, 10.576], [8.237, 4.099, 6.21], [4.528, 6.225, 8.585], [10.178, 8.593, 12.066], [8.641, 9.618, 8.071], [7.549, 8.554, 5.219], [2.127, 1.238, 11.42], [1.098, 1.669, 10.198], [0.167, 6.698, 8.605], [8.772, 8.165, 7.369], [3.753, 8.69, 9.046], [2.765, 9.905, 9.414], [9.89, 0.076, 7.792], [9.013, 6.731, 14.888], [5.297, 1.445, 12.969], [0.75, 8.021, 7.809], [9.473, 7.238, 11.54], [1.159, 9.106, 11.715], [2.434, 0.303, 8.105], [7.335, 8.85, 10.573], [7.902, 7.634, 11.46], [1.644, 4.804, 10.146], [3.065, 4.188, 9.774], [5.025, 7.752, 8.629], [9.002, 6.321, 5.4], [6.354, 1.936, 10.318], [10.246, 2.674, 7.942], [8.416, 2.581, 14.124], [6.013, 2.256, 8.776], [9.538, 1.585, 14.752], [3.163, 4.462, 7.182], [10.32, 2.47, 9.629], [1.791, 5.942, 11.225], [7.089, 10.272, 11.423], [3.552, 1.296, 5.861], [1.809, 5.321, 6.879], [1.335, 0.088, 12.288], [9.44, 5.14, 6.429], [1.423, 5.681, 8.432], [2.34, 0.419, 6.495], [9.632, 5.471, 14.021], [8.935, 7.883, 5.76], [7.305, 10.165, 7.346], [1.475, 9.174, 10.116], [8.666, 4.157, 13.954], [4.047, 4.688, 8.574], [1.264, 8.144, 6.26], [5.156, 1.198, 7.879], [0.493, 4.634, 6.159], [6.197, 8.198, 9.648], [7.633, 1.418, 11.192], [8.977, 1.81, 10.287], [9.471, 5.82, 7.906], [0.996, 1.225, 6.089], [10.416, 8.448, 5.356], [9.656, 5.962, 12.444], [2.024, 6.709, 6.013], [6.22, 2.295, 5.751], [6.49, 9.203, 6.298], [7.465, 2.416, 8.067], [5.609, 8.139, 7.154], [10.155, 6.94, 10.073], [2.268, 9.375, 5.972], [0.263, 4.007, 10.133], [5.518, 10.246, 5.563], [4.387, 5.015, 23.731], [7.233, 2.462, 15.219], [6.872, 10.264, 21.963], [8.346, 3.264, 23.35], [7.135, 8.67, 18.632], [5.496, 8.601, 19.841], [2.746, 2.968, 19.296], [1.622, 3.261, 21.964], [4.389, 8.513, 23.727], [6.869, 3.265, 21.968], [9.594, 3.273, 21.763], [4.39, 1.514, 23.728], [2.161, 8.001, 12.392], [5.757, 5.015, 22.258], [4.347, 10.266, 21.771], [6.638, 9.521, 14.452], [1.891, 7.143, 15.654], [1.622, 6.761, 21.967], [1.947, 1.509, 23.778], [9.642, 1.516, 23.716], [6.745, 5.17, 16.376], [0.508, 5.012, 22.25], [2.053, 2.265, 15.342], [7.201, 8.515, 23.779], [1.946, 5.009, 23.779], [0.347, 1.579, 20.06], [2.209, 10.029, 19.098], [4.591, 4.381, 17.696], [0.86, 3.346, 19.135], [0.511, 8.51, 22.247], [4.343, 6.766, 21.772], [1.655, 5.02, 17.737], [4.654, 7.499, 14.443], [0.188, 5.084, 20.024], [5.604, 3.432, 16.171], [5.633, 4.936, 20.052], [3.72, 1.908, 14.174], [0.512, 1.51, 22.246], [7.202, 1.513, 23.778], [5.777, 7.461, 17.445], [5.604, 1.511, 20.028], [0.235, 10.166, 19.427], [4.606, 3.287, 19.563], [1.947, 8.512, 23.778], [5.089, 8.176, 12.184], [6.871, 6.764, 21.968], [1.624, 10.262, 21.961], [2.988, 8.764, 15.36], [7.853, 6.59, 18.913], [4.959, 1.492, 15.838], [9.64, 5.016, 23.724], [9.73, 6.913, 19.714], [9.642, 8.513, 23.719], [8.348, 6.762, 23.351], [4.342, 3.27, 21.773], [9.594, 6.765, 21.762], [7.2, 5.014, 23.781], [3.092, 3.26, 23.357], [8.348, 10.263, 23.348], [5.759, 1.514, 22.256], [9.598, 10.265, 21.762], [3.094, 10.26, 23.354], [0.609, 8.319, 20.221], [5.392, 10.023, 13.055], [3.66, 10.218, 14.021], [6.135, 5.719, 18.229], [3.094, 6.76, 23.357], [5.76, 8.515, 22.256], [3.617, 8.735, 18.895], [8.908, 8.897, 19.404], [0.346, 6.989, 17.947], [0.518, 1.217, 16.055], [3.712, 6.274, 12.603], [4.195, 3.858, 14.826], [6.839, 7.356, 15.445], [10.334, 8.242, 16.21], [2.228, 4.754, 15.66], [4.535, 7.326, 13.083], [6.779, 0.222, 18.312], [0.573, 4.976, 14.441], [2.693, 7.016, 18.58], [6.263, 1.369, 18.838], [1.237, 9.791, 15.396], [7.934, 8.809, 16.667], [2.561, 6.725, 12.078], [6.893, 0.424, 16.06], [3.876, 9.232, 17.006], [2.65, 2.348, 12.403], [6.224, 2.518, 18.078], [1.617, 6.342, 18.09], [10.318, 10.292, 17.458], [0.227, 2.62, 17.425]]}, "structure_after_r2SCAN": {"cell_angstrom": [10.5, 10.5, 29.0], "elements": "O Si O O Si Si O O O O O Si O Si O Si O O Si O O O O Si Si O Si O Si O Si O O O Si Si O O Si O O O Si O Si O Si Si Si O O O Si Si O O O Si O O O O O O O Si O O O O O O O O O Hf Hf O O O O O O O O Hf O O O O O O O Hf O O O O O O Hf Hf O O O O Hf O Hf Hf O O O Hf Hf O O O O Hf O O O Hf O Hf O O O Hf Hf Hf O Hf O Hf O Hf Hf Hf Hf O O Hf O O Y Y Y B O O O B O O B Y O O O B O O", "tags": "10000011001001100010110110111100101010111001000100110000111000100000101021221112222212211222121221111221111112211112122111212222222222111122111111111111111111111111", "positions_angstrom": [[8.425, 9.38, 9.629], [5.124, 1.172, 6.241], [5.323, 3.706, 8.579], [8.865, 1.651, 5.944], [7.66, 2.62, 6.463], [10.136, 1.412, 6.914], [7.972, 2.112, 12.602], [3.345, 0.473, 10.524], [8.237, 4.099, 6.21], [4.528, 6.225, 8.585], [10.25, 8.676, 12.072], [8.641, 9.618, 8.071], [7.549, 8.554, 5.219], [2.171, 1.304, 11.364], [1.116, 1.681, 10.145], [0.167, 6.698, 8.605], [8.772, 8.165, 7.369], [3.753, 8.69, 9.046], [2.787, 9.926, 9.412], [9.89, 0.076, 7.792], [9.074, 6.812, 14.759], [5.254, 1.466, 12.767], [0.75, 8.021, 7.809], [9.538, 7.325, 11.536], [1.224, 9.181, 11.706], [2.434, 0.303, 8.105], [7.207, 8.848, 10.667], [7.964, 7.664, 11.5], [1.693, 4.807, 10.209], [3.074, 4.163, 9.762], [5.025, 7.752, 8.629], [9.002, 6.321, 5.4], [6.375, 1.962, 10.299], [10.246, 2.674, 7.942], [8.549, 2.702, 14.026], [6.013, 2.256, 8.776], [9.654, 1.631, 14.574], [3.163, 4.462, 7.182], [10.337, 2.503, 9.632], [1.939, 6.011, 11.193], [7.184, 10.354, 11.441], [3.552, 1.296, 5.861], [1.809, 5.321, 6.879], [1.422, 0.161, 12.28], [9.44, 5.14, 6.429], [1.423, 5.681, 8.432], [2.34, 0.419, 6.495], [9.81, 5.56, 13.973], [8.935, 7.883, 5.76], [7.305, 10.165, 7.346], [1.477, 9.236, 10.096], [8.863, 4.249, 13.8], [4.047, 4.688, 8.574], [1.264, 8.144, 6.26], [5.156, 1.198, 7.879], [0.493, 4.634, 6.159], [6.271, 8.088, 9.562], [7.65, 1.454, 11.186], [8.996, 1.866, 10.276], [9.471, 5.82, 7.906], [0.996, 1.225, 6.089], [10.416, 8.448, 5.356], [9.878, 6.054, 12.4], [2.024, 6.709, 6.013], [6.22, 2.295, 5.751], [6.49, 9.203, 6.298], [7.465, 2.416, 8.067], [5.609, 8.139, 7.154], [10.184, 7.005, 10.06], [2.268, 9.375, 5.972], [0.304, 4.034, 10.164], [5.518, 10.246, 5.563], [3.851, 5.18, 23.387], [7.453, 2.662, 15.204], [6.335, 10.429, 21.62], [7.81, 3.43, 23.007], [6.6, 8.799, 18.395], [5.04, 8.743, 19.625], [2.39, 2.981, 18.974], [1.085, 3.426, 21.621], [3.853, 8.678, 23.384], [6.332, 3.43, 21.624], [9.057, 3.438, 21.419], [3.853, 1.679, 23.384], [2.298, 8.098, 12.298], [5.22, 5.18, 21.914], [3.81, 10.431, 21.427], [7.014, 9.761, 14.39], [2.435, 7.074, 15.628], [1.085, 6.926, 21.623], [1.411, 1.674, 23.434], [9.105, 1.682, 23.373], [6.605, 5.309, 16.232], [-0.028, 5.177, 21.906], [2.156, 2.224, 15.31], [6.665, 8.681, 23.435], [1.41, 5.174, 23.436], [-0.209, 1.792, 19.745], [1.449, 10.362, 18.605], [4.282, 4.43, 17.303], [0.529, 3.527, 18.929], [-0.025, 8.675, 21.904], [3.806, 6.932, 21.429], [1.51, 5.244, 17.756], [4.953, 7.821, 13.982], [-0.295, 5.254, 19.718], [5.671, 3.448, 15.977], [5.113, 5.127, 19.716], [3.764, 1.986, 14.078], [-0.025, 1.676, 21.903], [6.666, 1.678, 23.434], [5.488, 7.642, 16.986], [5.117, 1.565, 19.679], [-0.459, 10.391, 19.165], [4.222, 3.409, 19.248], [1.411, 8.678, 23.435], [5.54, 8.562, 11.84], [6.334, 6.929, 21.625], [1.088, 10.427, 21.618], [3.041, 8.919, 15.541], [7.347, 6.742, 18.707], [5.205, 1.537, 15.558], [9.104, 5.182, 23.38], [9.256, 7.062, 19.398], [9.105, 8.678, 23.375], [7.811, 6.928, 23.008], [3.805, 3.435, 21.429], [9.058, 6.93, 21.419], [6.663, 5.179, 23.437], [2.556, 3.425, 23.013], [7.811, 10.428, 23.005], [5.222, 1.679, 21.913], [9.061, 10.43, 21.419], [2.557, 10.426, 23.01], [0.123, 8.544, 19.874], [5.522, 10.138, 13.216], [3.73, 10.275, 14.121], [5.669, 5.916, 17.917], [2.557, 6.925, 23.013], [5.223, 8.68, 21.912], [2.963, 9.15, 19.105], [8.376, 9.037, 19.177], [0.043, 7.11, 17.692], [0.548, 1.312, 16.0], [4.101, 6.63, 12.045], [4.254, 3.89, 14.631], [6.868, 7.4, 15.228], [10.051, 8.423, 16.089], [2.401, 4.854, 15.779], [4.881, 7.641, 12.639], [6.538, 0.383, 18.062], [0.722, 5.115, 14.498], [2.295, 7.372, 18.571], [5.938, 1.501, 18.576], [1.205, 9.766, 15.521], [7.875, 8.742, 16.558], [2.792, 6.901, 11.858], [7.507, 0.533, 16.039], [3.599, 9.506, 17.308], [2.649, 2.473, 12.294], [6.049, 2.721, 17.945], [1.34, 6.572, 18.013], [9.611, 10.607, 17.092], [0.085, 2.825, 17.153]]}, "run_times": ["melt and quench of 2 cells with the learned potential PET-MAD, 64 runs (164 atoms): 2,114 to 5,485 s each on 4 vCPUs (AMD EPYC, Intel Xeon).", "r²SCAN relaxation, 128 runs (164 atoms): 118 to 1,173 s each on 16 vCPUs (AMD EPYC, Intel Xeon).", "HSE06 single point, 4 runs (164 atoms): 602 to 1,145 s each on 16 vCPUs (Intel Xeon)."]}